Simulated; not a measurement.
{"material": "ZnO with Na on 4.17% of the cation sites and Y on 4.17% of the cation sites, stress-free", "wanted": "its permittivity, stiffness and piezoelectric constants", "series": ["ZnO with 2 Na on cation sites and 2 X on cation sites, in a cell of 48 formula units, stress-free: the element X changes", "ZnO with n Na on cation sites and n Y on cation sites, in a cell of 48 formula units, stress-free: the number n changes"], "method": "Plane-wave PAW DFT in our DFT code, at 0 K, in a neutral periodic cell of 48 formula units, Zn44Na2Y2O48, with a smooth cutoff centred at 570 eV (510 in HSE06). Structures were searched with the learned potential PET-MAD, and relaxed on the forces of r²SCAN+rVV10. The cations are in one fixed quasi-random arrangement. The cell's a and c are relaxed, and it keeps its hexagonal shape. Values in r²SCAN, PBEsol, LDA and HSE06 are each relaxed again in that functional, on its own lattice. Gaps are between the last filled and the first empty level on four k-points that include Γ, after a search for lower electronic states. Optical permittivities and Born charges are by perturbation theory, on k-points that our DFT code refines. The ions' harmonic response, the stiffness and the Berry phases are by finite differences on a shifted 2×2×2 k-mesh, and in HSE06 on those four points.", "definitions": "Permittivities are relative and at fixed strain, stiffnesses are at fixed field, and piezoelectric constants are the proper ones. All are those of one domain, with no part from moving walls, hopping defects or a change of phase. Axis 3 is c, from a cation to the anion that it bonds along c, and the tensors are averaged about it. d33f = e33/C33 and e31f = e31 − e33·C13/C33 are a clamped film's, kt² = e33²/(e33² + ε₀·ε33·C33), and the sound speed is the longitudinal one at open circuit. The effective polar frequency is that at which one vibration with all the Born charges' strength would give the ions' part of the permittivity. The shifts are means along axis 3, for a field or a strain along it, and linearity is tested only there. Coordinations are Hoppe's effective ones.", "known_errors": ["Mean errors of r²SCAN+rVV10 against measurements at room temperature, with marks that were set beforehand: undoped wurtzites' stiffness, 5% on 15 values (mark 10%); undoped wurtzites' piezoelectric constants, 17% on 6 values (mark 20%); undoped wurtzites' static permittivity, 8% on 5 values (mark 15%); d33 in wurtzite alloys other than AlScN, 57% on 4 values (mark 30%), which misses; their gain in d33, 37% on 6 changes with doping (mark 50%); wurtzites' optical permittivity, 12% on 11 values (mark 10%) and 37% on 5 changes with doping (mark 50%), which misses.", "For ZnO and its alloys alone, the sizes were off by these amounts: static permittivity +12 to +18% (2 values); constants e +9 to +43% (3 values); constants d +71 to +122% (2 values); stiffness −19 to +14% (5 values); optical permittivity +13 to +20% (7 values).", "Most alloys' measured values are films' or resonators', and laboratories differ by up to about half, so that error may not all be the method's. Strained films, GaN's piezoelectric constants and hosts other than AlN, GaN and ZnO weren't checked against measurements.", "Against denser k-meshes, in three alloys, the semilocal permittivities, stiffnesses and e33 moved by 0.2% at most, and the shears' e by under 2%.", "In 8 polar cells VASP, along our DFT code's patterns of shifts, differed on average by 12.6% in the ions' part of ε33, 1.2% in e33 and 0.3% in C33.", "In 12 nitride alloys, the standard deviation between two or three quasi-random arrangements was 0 to 8% in e33, 1 to 12% in d33f and 0 to 5% in ε33."], "phases": {"wurtzite": {"static_permittivity_33": {"r²SCAN+rVV10": 10.11, "r²SCAN": 10.25, "PBEsol": 11.24, "LDA": 10.54, "HSE06": 9.76}, "static_permittivity_11": {"r²SCAN+rVV10": 8.67, "r²SCAN": 8.75, "PBEsol": 9.71, "LDA": 9.16, "HSE06": 8.16}, "optical_permittivity_33": {"r²SCAN+rVV10": 4.28, "r²SCAN": 4.24, "PBEsol": 4.99, "LDA": 4.84, "HSE06": 3.71}, "optical_permittivity_11": {"r²SCAN+rVV10": 4.23, "r²SCAN": 4.18, "PBEsol": 4.92, "LDA": 4.78, "HSE06": 3.66}, "e33_C_per_m2": {"r²SCAN+rVV10": 1.56, "r²SCAN": 1.49, "PBEsol": 1.46, "LDA": 1.54, "HSE06": 1.39}, "e31_C_per_m2": {"r²SCAN+rVV10": -0.68, "r²SCAN": -0.65, "PBEsol": -0.64, "LDA": -0.69, "HSE06": -0.59}, "e15_C_per_m2": {"r²SCAN+rVV10": -0.51, "r²SCAN": -0.48, "PBEsol": -0.48, "LDA": -0.51, "HSE06": -0.42}, "d33_pm_per_V": {"r²SCAN+rVV10": 19.1, "r²SCAN": 17.4, "PBEsol": 17.4, "LDA": 17.6, "HSE06": 14.9}, "d31_pm_per_V": {"r²SCAN+rVV10": -8.8, "r²SCAN": -8.0, "PBEsol": -8.1, "LDA": -8.2, "HSE06": -6.7}, "d15_pm_per_V": {"r²SCAN+rVV10": -14.7, "r²SCAN": -13.2, "PBEsol": -13.9, "LDA": -14.4, "HSE06": -10.4}, "d33f_pm_per_V": {"r²SCAN+rVV10": 8.38, "r²SCAN": 8.05, "PBEsol": 8.06, "LDA": 7.77, "HSE06": 7.52}, "e31f_C_per_m2": {"r²SCAN+rVV10": -1.63, "r²SCAN": -1.52, "PBEsol": -1.49, "LDA": -1.61, "HSE06": -1.35}, "thickness_coupling_kt2_percent": {"r²SCAN+rVV10": 12.7, "r²SCAN": 11.7, "PBEsol": 10.6, "LDA": 11.4, "HSE06": 10.8}, "C33_GPa": {"r²SCAN+rVV10": 186, "r²SCAN": 185, "PBEsol": 181, "LDA": 199, "HSE06": 184}, "C11_GPa": {"r²SCAN+rVV10": 195, "r²SCAN": 194, "PBEsol": 188, "LDA": 205, "HSE06": 197}, "C12_GPa": {"r²SCAN+rVV10": 127, "r²SCAN": 122, "PBEsol": 117, "LDA": 131, "HSE06": 115}, "C13_GPa": {"r²SCAN+rVV10": 113, "r²SCAN": 108, "PBEsol": 105, "LDA": 118, "HSE06": 101}, "C44_GPa": {"r²SCAN+rVV10": 35, "r²SCAN": 36, "PBEsol": 34, "LDA": 36, "HSE06": 41}, "sound_speed_along_c_km_per_s": {"r²SCAN+rVV10": 6.18, "r²SCAN": 6.16, "PBEsol": 6.05, "LDA": 6.24, "HSE06": 6.15}, "gap_eV": {"r²SCAN+rVV10": 1.33, "r²SCAN": 1.38, "PBEsol": 0.86, "LDA": 0.94, "HSE06": 2.61}, "lattice_constants_A": {"r²SCAN+rVV10": [3.266, 5.198], "r²SCAN": [3.277, 5.215], "PBEsol": [3.269, 5.218], "LDA": [3.227, 5.156], "HSE06": [3.289, 5.23]}, "what_explains_them_in_r²SCAN+rVV10": {"c_over_a": 1.591, "mean_u": 0.3839, "least_and_most_buckling_of_a_column_A": [0.48, 0.65], "volume_per_cation_site_A3": 24.01, "density_g_per_cm3": 5.573, "by_element": {"Zn": {"coordination": 4.0, "bond_A": 1.969, "bader_charge_e": 1.28, "born_charge_11_33_e": [2.07, 2.11], "shift_against_O_pm_per_MV_per_cm": 0.34, "shift_against_O_pm_per_percent_of_strain": 1.34}, "Na": {"coordination": 4.0, "bond_A": 2.208, "bader_charge_e": 0.86, "born_charge_11_33_e": [1.02, 1.05], "shift_against_O_pm_per_MV_per_cm": 0.17, "shift_against_O_pm_per_percent_of_strain": 2.29}, "Y": {"coordination": 4.0, "bond_A": 2.142, "bader_charge_e": 2.16, "born_charge_11_33_e": [3.38, 3.58], "shift_against_O_pm_per_MV_per_cm": 0.78, "shift_against_O_pm_per_percent_of_strain": 4.02}, "O": {"coordination": 3.9, "bond_A": 1.978, "bader_charge_e": -1.3, "born_charge_11_33_e": [-2.08, -2.13]}}, "largest_shear_stress_that_the_held_shape_leaves_GPa": 0.3, "effective_polar_frequency_11_33_per_cm": [397, 354], "ions'_part_of_the_permittivity_33": {"linear": 5.83, "between fields of ±1 MV/cm": 5.83}, "with_the_ions_clamped": {"e33_C_per_m2": -0.63, "C33_GPa": 291}, "ions'_part_of_e33_C_per_m2": {"linear": 2.19, "between strains of ±0.5%": 2.19}}}}, "changes": {"from": "ZnO, stress-free", "the wurtzite phase's static permittivity along c": {"r²SCAN+rVV10": 0.59, "r²SCAN": 0.6, "PBEsol": 0.38, "LDA": 0.43, "HSE06": 0.72, "methods_agree_on_the_sign": "yes"}, "the wurtzite phase's e33, in C/m²": {"r²SCAN+rVV10": 0.23, "r²SCAN": 0.23, "PBEsol": 0.21, "LDA": 0.22, "HSE06": 0.23, "methods_agree_on_the_sign": "yes"}, "the wurtzite phase's d33 with its plane clamped, in pm/V": {"r²SCAN+rVV10": 2.43, "r²SCAN": 2.34, "PBEsol": 2.31, "LDA": 2.26, "HSE06": 2.22, "methods_agree_on_the_sign": "yes"}, "the wurtzite phase's thickness coupling kt², in %": {"r²SCAN+rVV10": 4.1, "r²SCAN": 3.9, "PBEsol": 3.7, "LDA": 3.9, "HSE06": 3.7, "methods_agree_on_the_sign": "yes"}, "the wurtzite phase's C33, in GPa": {"r²SCAN+rVV10": -37, "r²SCAN": -36, "PBEsol": -36, "LDA": -40, "HSE06": -35, "methods_agree_on_the_sign": "yes"}}, "r²SCAN+rVV10_structure_of_the_wurtzite_phase": {"cell_A": [[9.799, 0.0, 0.0], [0.0, 11.315, 0.0], [0.0, 0.0, 10.396]], "fractional_positions": {"Zn": "0.0011 0.0025 0.9978; 0.1667 0.2494 0.9954; 0.0020 0.1668 0.2506; 0.1557 0.4126 0.2430; 0.9997 0.9980 0.5004; 0.1597 0.2456 0.5028; 0.0004 0.1667 0.7486; 0.1658 0.4168 0.7563; 0.9978 0.5008 0.9993; 0.1644 0.7509 0.9973; 0.0061 0.6674 0.2545; 0.1650 0.9190 0.2480; 0.9905 0.4994 0.5061; 0.1620 0.7567 0.5029; 0.0006 0.6646 0.7491; 0.1661 0.9176 0.7507; 0.3316 0.0019 0.9962; 0.5002 0.2457 0.9988; 0.3300 0.1697 0.2493; 0.5071 0.4044 0.2384; 0.5076 0.2434 0.4993; 0.3343 0.1641 0.7469; 0.3312 0.5006 0.0138; 0.4934 0.7538 0.9896; 0.3258 0.6761 0.2480; 0.4957 0.9258 0.2481; 0.5018 0.7576 0.5123; 0.3289 0.6664 0.7527; 0.4987 0.9207 0.7502; 0.6678 0.0006 0.9983; 0.8336 0.2475 0.9992; 0.6701 0.1617 0.2490; 0.8381 0.4090 0.2524; 0.6697 0.9969 0.5002; 0.8329 0.2470 0.5010; 0.6661 0.1638 0.7478; 0.8345 0.4134 0.7517; 0.6685 0.4949 0.9952; 0.8407 0.7551 0.9940; 0.8401 0.9244 0.2522; 0.6755 0.4966 0.5128; 0.8362 0.7514 0.5089; 0.6692 0.6678 0.7581; 0.8354 0.9192 0.7498", "Na": "0.3354 0.0066 0.4940; 0.4975 0.4139 0.7621", "Y": "0.3328 0.4932 0.4812; 0.6661 0.6720 0.2454", "O": "0.0013 0.0041 0.1870; 0.1638 0.2504 0.1852; 0.9971 0.1636 0.4405; 0.1429 0.4103 0.4337; 0.0003 0.0010 0.6910; 0.1661 0.2519 0.6931; 0.0001 0.1677 0.9386; 0.1674 0.4192 0.9475; 0.9953 0.5034 0.1902; 0.1631 0.7518 0.1871; 0.9982 0.6639 0.4442; 0.1513 0.9113 0.4325; 0.0001 0.4984 0.6946; 0.1642 0.7508 0.6925; 0.0004 0.6655 0.9396; 0.1650 0.9162 0.9431; 0.3298 0.0039 0.1891; 0.5032 0.2400 0.1897; 0.3316 0.1963 0.4326; 0.5236 0.4110 0.4330; 0.3311 0.9974 0.7060; 0.5011 0.2347 0.6844; 0.3326 0.1681 0.9401; 0.4963 0.4165 0.9749; 0.3329 0.5008 0.2164; 0.4849 0.7586 0.1817; 0.3348 0.6804 0.4396; 0.5192 0.9077 0.4313; 0.3169 0.5070 0.6844; 0.4999 0.7487 0.7011; 0.3301 0.6634 0.9442; 0.5007 0.9194 0.9423; 0.6699 0.9962 0.1882; 0.8349 0.2467 0.1898; 0.6722 0.1613 0.4382; 0.8331 0.4128 0.4411; 0.6685 0.9962 0.6906; 0.8334 0.2484 0.6911; 0.6679 0.1661 0.9394; 0.8351 0.4142 0.9425; 0.6732 0.4911 0.1898; 0.8489 0.7586 0.1870; 0.6675 0.6649 0.4525; 0.8349 0.9126 0.4408; 0.6810 0.5078 0.6968; 0.8348 0.7516 0.6976; 0.6680 0.6681 0.9561; 0.8348 0.9194 0.9399"}}, "run_times": ["one phase's search with PET-MAD, and its r²SCAN+rVV10 relaxations in our DFT code, 2 runs (96 atoms): 118 to 211 s each on 8 vCPUs (Intel Xeon).", "r²SCAN+rVV10 relaxations and responses to fields and strains, for 1 phase, in our DFT code (96 atoms): 7,960 s on 16 vCPUs (Intel Xeon).", "the phases relaxed again in r²SCAN, in our DFT code, with steps from PET-MAD (96 atoms): 35 s on 8 vCPUs (AMD EPYC).", "r²SCAN relaxations and responses to fields and strains, for 1 phase, in our DFT code (96 atoms): 3,065 s on 16 vCPUs (AMD EPYC).", "the phases relaxed again in PBEsol, in our DFT code, with steps from PET-MAD (96 atoms): 103 s on 8 vCPUs (Intel Xeon).", "PBEsol relaxations and responses to fields and strains, for 1 phase, in our DFT code (96 atoms): 2,317 s on 16 vCPUs (AMD EPYC).", "the phases relaxed again in LDA, in our DFT code, with steps from PET-MAD (96 atoms): 78 s on 8 vCPUs (Intel Xeon).", "LDA relaxations and responses to fields and strains, for 1 phase, in our DFT code (96 atoms): 1,940 s on 16 vCPUs (AMD EPYC).", "HSE06 relaxations and responses to fields and strains, for 1 phase, in our DFT code (96 atoms): 12,251 s on 16 vCPUs (Intel Xeon)."]}